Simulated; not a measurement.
{"formula": "Na3Ga(HPO4)(PO4)(OH)", "space_group": "C2/m", "property": "lattice thermal conductivity", "of": {"temperature_K": 600}, "method": {"name": "the phonons' Boltzmann equation by relaxation times, with three-phonon and isotope scattering, and wave-like tunnelling between branches, on forces from r²SCAN", "program": "The DFT code and phono3py 4.13, with our own scripts for the force constants", "known_error": "In our tests near 300 K, some in PBEsol, crystals that were too anharmonic for this method or had imaginary modes came out at 0.3 to 4 times the measured value."}, "notes": ["The crystal is taken as perfectly ordered, and any mixing of its elements on one kind of site, as in a solid solution, would usually lower the conductivity, and greatly if their masses differ widely.", "Hydrogen's zero-point motion is large, and its effect on the force constants is left out. An element's sites are numbered in the order in which the structure lists them.", "Wavevectors q are in the reciprocal axes of the conventional cell.", "The remaining notes are on the crystal's structure and ground state.", "The gap in r²SCAN is typically 20 to 30% too narrow, by our tests."], "caution": "Some of these results are doubtful; see the notes after them.", "structure": {"cell": {"a": 15.384, "b": 7.151, "c": 7.031, "beta": 96.48}, "sites": [["Na", "4e", 0.25, 0.25, 0], ["Na", "4h", 0, 0.2358, 0.5], ["Na", "4i", 0.3873, 0, 0.789], ["Ga", "4f", 0.25, 0.25, 0.5], ["H", "4i", 0.0588, 0, 0.893], ["H", "4i", 0.189, 0, 0.6827], ["P", "4i", 0.1188, 0, 0.2015], ["P", "4i", 0.3799, 0, 0.2743], ["O", "4i", 0.0269, 0, 0.2605], ["O", "4i", 0.117, 0, 0.974], ["O", "4i", 0.2411, 0, 0.6179], ["O", "4i", 0.3332, 0, 0.072], ["O", "4i", 0.4786, 0, 0.2829], ["O", "8j", 0.147, 0.3227, 0.6148], ["O", "8j", 0.17, 0.178, 0.2648]], "relaxed_in": "r²SCAN", "starting_structure": "a calculated one from the Materials Project"}, "values": {"conductivity_W_per_m_K": null}, "ground_state": {"method": "r²SCAN", "program": "dft", "energy_above_hull_meV_per_atom": 0, "magnetic_order": "none"}, "notes_on_the_results": {"notes": ["The conductivity isn't settled, since the fitted force constants give imaginary phonons, among them one of 22i cm⁻¹ at the zone-boundary point q = (1, 0, 0) (in the Brillouin zone of C2/m), with 78% of its kinetic energy on Na (75% on Na1) and 17% on O, so the crystal may be unstable at 0 K in this method, though the error from the fit or the k-points can be as large in a soft mode.", "With the imaginary modes simply left out, phono3py gives 1.0 W/(m K) at 600 K, as a mean over directions, with principal values from 0.93 to 1.1. That is by relaxation times and tunnelling, and without four-phonon scattering. It may be far off, and counts as no value. In our test in DFT, five real crystals with modes of up to 110i cm⁻¹ came out at 0.3 to 1.9 times their measured conductivities.", "In its harmonic spectrum, by frozen waves, a mode at Γ or on the zone's boundary is too soft, beside the calculation's noise, to be sure of its frequency or that it's real."]}, "run_times": {"this_property": ["Drawing of randomly displaced supercells: 6 s on 4 vCPUs (AMD EPYC).", "r²SCAN single point, 74 runs: from 8 s (102 atoms, 4 k-points) to 32 s (170 atoms, 6 k-points) on 16 vCPUs (AMD EPYC), summing to 20 min.", "r²SCAN DFPT permittivity and Born charges with their ground state (34 atoms, 36 k-points, further k-points of its own for the field's response): 26 s on 16 vCPUs (AMD EPYC).", "phono3py, harmonic phonons, after a fit of force constants to given forces (34 atoms, 150 q-points): 6.8 min on 16 vCPUs (Intel Xeon).", "phono3py, phonon Boltzmann transport by relaxation times with three-phonon scattering, after a fit of force constants to given forces (34 atoms, 150 q-points): 9.1 min on 16 vCPUs (Intel Xeon).", "Together these used 9.7 vCPU-hours."]}}